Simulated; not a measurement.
{"formula": "CeWO4Cl", "space_group": "P2_1/c", "property": "relaxed structure and ground state", "method": {"name": "r²SCAN+U (U = 1 eV on Ce and 3 eV on W)", "program": "dft", "spin_orbit_shift_from": {"band gap": "r²SCAN+U+SOC"}, "in_general": "The crystal is relaxed with density functional theory in a plane-wave PAW code, using r²SCAN+U, with spin. That is r²SCAN, a meta-GGA functional, with Dudarev's U of 1.4 eV on Ti, 1 eV on V, 1 eV on Cr, 1.7 eV on Mn, 2.5 eV on Fe, 2.3 eV on Co, 2.4 eV on Ni, 2.7 eV on Mo, 3 eV on W, 1 eV on Ce and 1 eV on uranium. DFT starts from a learned potential's guess (PET-MAD or PET-OMat) where that lies near the starting structure, and from the starting structure too where the guess goes far. A few collinear magnetic orders are tried wherever a moment survives, and the relaxation keeps the starting symmetry unless such an order, or an order of the orbitals, lowers it. All this is at 0 K, for perfectly ordered crystals, without zero-point energy, spin–orbit coupling or long-range dispersion forces. On Ce and uranium the U acts on the f orbitals. We chose 1 eV since it fits the measured enthalpies of 5 compounds of Ce best. Those of 13 of uranium would fit a little better at 0.5 eV, but a smaller U gives smaller gaps. With each compound left out of the fit, they miss by 0.03 and 0.04 eV per atom on average, and trivalent uranium comes out about 0.1 too low. Of six compounds that the fit never saw, the bromides and iodides miss by 0.04, and the other two by more. The gaps of both metals' compounds come out too narrow: UO₂'s is 1.2 eV against a measured 2.0 to 2.5 (Chen and Kaltsoyannis, J. Phys. Chem. C 126, 11426, 2022), and CeO₂'s 2.3 against 3.25 (Lukens et al., Chemical Science, 2023). A U of 3 eV would make the first 2.7, but hardly widens CeO₂'s, whose f shell is empty. An open f shell's orbitals can order and distort a crystal that is really symmetric, as they strain cubic UO₂ by 2.7%. Such a distortion is averaged out of the printed crystal, as a magnetic order's is, unless it reaches 3% or 0.1 Å. On the other metals the U acts on the d orbitals, made orthogonal to their neighbours' orbitals. Shinagawa et al. fitted the values to oxides' enthalpies and cathodes' voltages (2026, arXiv:2611.35542), and we refitted V's and Fe's to measured enthalpies, since theirs act on other orbitals and are too strong on these. With a U the d or f electrons can settle in several states. So where a magnetic ion's electrons have a choice of orbitals, or a magnet has little or no gap, the DFT code searches for the lowest state within the cell. Where its orbitals have less symmetry than the crystal, the atoms are free to follow. Bonding puts some charge into orbitals that are formally empty, most often under 0.4 of an electron for each orbital and spin, but up to about 0.75 in those that point at the anions around trivalent or tetravalent Mn or Ni. So a d shell's printed occupations add up to more than its ion's count, by about 0.3 for a divalent ion in an oxide, 1 for a trivalent one, 2 for a tetravalent one, and 2 to 4.5 where it is formally empty. In an oxide, an f shell's excess is about 0.2 for Ce³⁺ or U³⁺, 0.9 for Ce⁴⁺, 0.8 for U⁴⁺, 1.7 for U⁵⁺ and 2.6 for U⁶⁺, so from U⁴⁺ up the valence shows in how many orbitals are nearly full, and not in their sum.", "caveats": ["The reference energies of O₂, F₂, Cl₂ and each metal with a U, and most values of U, were fitted to measured formation enthalpies, which may have included this crystal's."]}, "caution": "Some of these results are doubtful; see the notes after them.", "structure": {"cell": {"a": 19.69, "b": 5.961, "c": 7.734, "beta": 101.31}, "sites": [["Ce", "4e", 0.1049, 0.193, 0.1787], ["Ce", "4e", 0.3951, 0.6947, 0.574], ["W", "4e", 0.1776, 0.7486, 0.4875], ["W", "4e", 0.3225, 0.248, 0.8104], ["O", "4e", 0.1333, 0.0188, 0.4734], ["O", "4e", 0.1353, 0.0138, 0.91], ["O", "4e", 0.1701, 0.6854, 0.7148], ["O", "4e", 0.2321, 0.2482, 0.241], ["O", "4e", 0.2679, 0.7419, 0.0091], ["O", "4e", 0.3295, 0.1851, 0.0449], ["O", "4e", 0.3652, 0.5136, 0.2759], ["O", "4e", 0.3667, 0.5186, 0.8398], ["Cl", "4e", 0.0103, 0.734, 0.6311], ["Cl", "4e", 0.4896, 0.234, 0.1206]], "relaxed_in": "r²SCAN+U (U = 1 eV on Ce and 3 eV on W)", "starting_structure": "a measured one from the Crystallography Open Database", "before_relaxation": {"space_group": "Pc", "cell": {"a": 19.606, "b": 5.895, "c": 7.801, "beta": 101.47}, "sites": [["Ce", "2a", 0, 0.0523, 0], ["Ce", "2a", 0.2076, 0.447, 0.8499], ["Ce", "2a", 0.5, 0.0542, 0.7458], ["Ce", "2a", 0.7077, 0.4475, 0.1028], ["W", "2a", 0.2817, 0.0029, 0.1087], ["W", "2a", 0.4254, 0.4984, 0.9294], ["W", "2a", 0.7819, 0.0014, 0.9141], ["W", "2a", 0.9262, 0.497, 0.7389], ["O", "2a", 0.2398, 0.276, 0.586], ["O", "2a", 0.2408, 0.2702, 0.1498], ["O", "2a", 0.2746, 0.0764, 0.8788], ["O", "2a", 0.335, 0.494, 0.9282], ["O", "2a", 0.3714, 0.008, 0.673], ["O", "2a", 0.4269, 0.4361, 0.705], ["O", "2a", 0.47, 0.243, 0.0193], ["O", "2a", 0.4741, 0.2338, 0.4542], ["O", "2a", 0.7403, 0.2711, 0.8424], ["O", "2a", 0.7413, 0.2776, 0.3952], ["O", "2a", 0.7705, 0.0649, 0.1379], ["O", "2a", 0.834, 0.487, 0.669], ["O", "2a", 0.8715, 0.028, 0.4291], ["O", "2a", 0.9343, 0.4565, 0.9679], ["O", "2a", 0.9731, 0.239, 0.2623], ["O", "2a", 0.9741, 0.2463, 0.7056], ["Cl", "2a", 0.0917, 0.4903, 0.0445], ["Cl", "2a", 0.1145, 0.0108, 0.8077], ["Cl", "2a", 0.5919, 0.4882, 0.7957], ["Cl", "2a", 0.615, 0.0153, 0.0579]]}}, "values": {"volume_Å3_per_atom": 15.9, "density_g_per_cm3": 6.32, "formation_energy_eV_per_atom": -2.82, "band_gap_eV": 1.39, "least_direct_gap_eV": 1.39, "band_gap_with_spin_orbit_eV": 1.3, "magnetic_order": "ferrimagnetic", "net_spin_moment_μB_per_formula_unit": 0.5, "largest_atomic_spin_moment_μB": 0.95}, "measured": ["The calculation began from the structure of COD 7714752 (Jiao et al., Dalton Transactions, 2023, doi:10.1039/d3dt03640e)."], "notes_on_the_results": {"notes": ["Relaxed CeWO₄Cl: space group P2_1/c, 56 atoms in the primitive cell, 15.90 Å³ per atom, 6.32 g/cm³", "The crystal began in space group Pc with 56 atoms in the primitive cell, and ended within 0.03 Å of this higher symmetry.", "Neighbours: Ce1 and Ce2 have 6 O at 2.47 to 2.59 Å and 3 Cl at 2.97 to 3.14 Å [1 more Cl at 3.86 to 3.87 Å]. W1 and W2 have 5 O (4 at 1.75 to 1.83 and 1 at 2.12 Å) [WO₅ trigonal bipyramid]. O1, O2, O7 and O8 have 1 W at 1.82 to 1.83 Å and 2 Ce at 2.47 to 2.51 Å. O3 and O6 have 2 W (1 at 1.83 and 1 at 2.12 Å) (156° apart) and 1 Ce at 2.58 to 2.59 Å. O4 and O5 have 1 W at 1.75 to 1.76 Å and 1 Ce at 2.48 Å. Cl1 and Cl2 have 3 Ce at 2.97 to 3.14 Å. The shortest Ce–W distance is 3.46 Å, W–W 3.87 Å and Ce–Ce 3.92 Å.", "DFT ends in this structure from the starting structure. From a learned potential's guess it ends with 4 of the 56 atoms over 0.15 Å from their places here, by up to 0.36 Å for W. That is 14 meV higher for all 56 atoms together, though on another k-mesh.", "Formation energy: −2.820 eV per atom, from Ce's fitted energy, W's fitted energy, O₂'s fitted energy and Cl₂'s fitted energy.", "Magnetism: undecided, since the lowest states are too close to rank with confidence. One has opposed spins and no net moment, and the results here are for another, which is ferrimagnetic, with a net moment of 0.50 μB per formula unit (μ₀M = 0.052 T). Spins are parallel out to 3.93 Å, and opposed in all of the Ce2–Ce2 pairs at 5.06 Å and in none of the Ce1–Ce1 pairs at 5.38 Å. The moments within atomic spheres, whose radii are about 0.4 of each atom's shortest bond and so grow with it, are Ce2 ±0.95, Ce1 0.95 μB.", "This is the lowest state found from 50 collinear starts. Some spins of a parallel start turned over by themselves, so there is no relaxed parallel state to compare with.", "Occupations of the f and d shells' natural orbitals, out of 1 for each spin, with U = 1 eV on Ce and 3 eV on W: Ce2, majority 0.99, 0.03, 0.02 × 2, 0.01 × 3 and minority 0.02 × 2, 0.01 × 5; Ce1, majority 0.99, 0.02 × 3, 0.01 × 3 and minority 0.02 × 2, 0.01 × 5; W2, 0.39 × 2, 0.37, 0.35, 0.31 in both spins; W1, 0.39 × 2, 0.37, 0.35, 0.31 in both spins.", "These electrons may settle in several states, and this is the lowest that a search found in this cell. The moment on Ce is the spin alone, without the orbital moment, which opposes the spin and is usually larger.", "Band gap (r²SCAN+U): 1.39 eV, direct, at the zone-boundary point k = (0.5, 0, 0). Both edges belong to the majority spin. Here k is in the reciprocal axes of the conventional cell.", "Band gap in r²SCAN+U, with spin–orbit coupling: 1.30 eV, against 1.39 eV without it.", "Spin moments in μB with the coupling (and without it, on the same k-mesh), given without their signs, and started from the ground state's own along c: Ce 0.94 (0.95), net 0.50 (0.50) per formula unit. Orbital moments aren't counted, and trivalent Ce's opposes its spin and is usually larger, so a small change in its spin doesn't show that the coupling matters little.", "The formation energy isn't corrected for the coupling, since this method fits the reference for elemental Ce and W to measurements."], "on_the_method": {"caveats": ["The formation energy isn't corrected for the coupling, since this method fits the reference for elemental Ce and W to measurements."]}}, "run_times": {"this_calculation": ["The learned potential PET-MAD, first guess at the structure, which DFT may not use (56 atoms): 25 s on 4 vCPUs (AMD EPYC).", "r²SCAN+U single point, 111 runs: from 47 s (56 atoms, 8 k-points, spin-polarised, light settings) to 27 min (56 atoms, 50 k-points, spin-polarised) on 16 vCPUs, summing to 8.4 h.", "r²SCAN+U single point, 5 runs (spin-polarised): from 28 min (56 atoms, 72 k-points) to 2.0 h (112 atoms, 36 k-points) on 32 vCPUs, summing to 5.8 h.", "r²SCAN+U single point (56 atoms, 8 k-points, light settings): 4.8 min on 4 vCPUs (AMD EPYC).", "r²SCAN+U search for the lowest filling of the orbitals, 2 runs (56 atoms, 4 k-points, spin-polarised, light settings): 11 min each on 4 vCPUs.", "r²SCAN+U relaxation, with its SCF unconverged (56 atoms, 24 k-points, spin-polarised, 8 steps): 64 min on 16 vCPUs (AMD EPYC).", "r²SCAN+U relaxation, 2 runs (spin-polarised): 66 min (112 atoms, 35 k-points, 2 steps) and 1.9 h (56 atoms, 24 k-points, 16 steps) on 32 vCPUs (AMD EPYC).", "r²SCAN+U relaxation, 7 runs (spin-polarised): from 8.8 min (56 atoms, 12 k-points, 4 steps) to 81 min (112 atoms, 12 k-points, 14 steps) on 16 vCPUs (AMD EPYC), summing to 3.2 h.", "r²SCAN+U single point, with its SCF unconverged, 3 runs (56 atoms, spin-polarised): from 9.9 min (12 k-points) to 56 min (72 k-points) on 16 vCPUs, summing to 89 min.", "r²SCAN+U single point, with its SCF unconverged (56 atoms, 8 k-points, light settings): 4.8 min on 4 vCPUs (AMD EPYC).", "r²SCAN+U single point, with its SCF unconverged, 3 runs (spin-polarised): from 22 min (56 atoms, 72 k-points) to 85 min (112 atoms, 36 k-points) on 32 vCPUs, summing to 2.3 h.", "r²SCAN+U search for the lowest filling of the orbitals, with its SCF unconverged, 2 runs (56 atoms, 4 k-points, spin-polarised, light settings): 13 to 15 min each on 4 vCPUs.", "r²SCAN+U single point with band energies, 2 runs (56 atoms, 50 k-points, spin-polarised): 12 min (bands at 6 k-points) and 19 min (bands at 38 k-points) on 16 vCPUs (AMD EPYC).", "r²SCAN+U+SOC single point with band energies (56 atoms, 8 k-points, bands at 12 k-points): 44 min on 32 vCPUs (Intel Xeon).", "Together these used 615 vCPU-hours."]}}